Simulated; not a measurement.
{"formula": "V2SiO4", "space_group": "Pnma", "property": "band gap", "method": {"name": "HSE06, without phonons or spin–orbit coupling", "program": "dft", "known_error": "In our tests on seven magnetic oxides of Ti or V, HSE06's gap was 0.9 to 2.2 eV wider than the measured one."}, "notes": ["Excitations within a partly filled d shell can absorb light far below this gap.", "Coordinates of k are in the reciprocal axes of the conventional cell.", "The remaining notes are on the crystal's structure and ground state.", "A non-collinear magnetic order, of which none was calculated, may be lower.", "r²SCAN+U can choose the wrong magnetic order, or give one to a crystal that really has none."], "caution": "The crystal's structure or ground state is in some doubt; see the notes after the results.", "structure": {"cell": {"a": 10.484, "b": 6.075, "c": 4.862}, "sites": [["V", "4a", 0, 0, 0], ["V", "4c", 0.2274, 0.25, 0.494], ["Si", "4c", 0.4053, 0.25, 0.928], ["O", "4c", 0.05, 0.25, 0.7067], ["O", "4c", 0.405, 0.25, 0.2605], ["O", "8d", 0.1614, 0.5363, 0.2786]], "relaxed_in": "r²SCAN+U (U = 1 eV on V)", "starting_structure": "a calculated one from the Alexandria database"}, "values": {"band_gap_eV": 3.01, "gap_type": "indirect", "valence_top_at": "zone-boundary point k = (0, 0.5, 0)", "conduction_bottom_at": "Γ", "least_direct_gap_eV": 3.14, "least_direct_gap_at": "Γ", "sizes_of_the_largest_moments_within_atomic_spheres_μB": {"V": 2.28}}, "ground_state": {"method": "r²SCAN+U", "program": "dft", "energy_above_hull_meV_per_atom": 26, "band_gap_eV": 2.14, "magnetic_order": "antiferromagnetic", "kind_of_order_is_decided_in_this_method": false}, "notes_on_the_results": {"notes": ["The remaining notes are on the crystal's structure and ground state.", "The crystal lies 26 meV per atom above another structure of this formula, one from the Materials Project in space group Fd-3m.", "The magnetic order is undecided, since the lowest states are too close to rank with confidence.", "In its magnetic order, a distortion shifts atoms by up to 0.03 Å, which is averaged out in the structure that is given."]}, "run_times": {"this_property": ["HSE06 single point with band energies (28 atoms, 30 k-points, bands at 3 k-points, spin-polarised): 5.3 min on 16 vCPUs (AMD EPYC)."]}}